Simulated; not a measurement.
{"formula": "C14H10CuO4", "space_group": "P2_1/c", "property": "Bader charges", "method": {"name": "r²SCAN+rVV10, with Bader's analysis of the density", "program": "our DFT code", "known_error": "In our tests on over 100 crystals, our DFT code's and VASP's mean charges of an element differed by 0.01 e in the median, and by about 0.3 e at most, in perchlorates, where our DFT code's match a calculation with all the electrons."}, "notes": ["Sites are numbered by element in the order of the structure's list, and are given only where an element's atoms differ by 0.05 e or more.", "A Bader charge is not an oxidation state: in a salt it's usually smaller, and in an alloy it also counts how the atoms share the space.", "Our own script averages the atoms' charges, and gives any maximum of the density on a bond between two like atoms of a non-metal or metalloid to those atoms.", "The remaining notes are on the crystal's structure and ground state.", "r²SCAN binds monovalent Cu in oxides too weakly against divalent Cu and the metal, by about 0.1 eV for each Cu atom in our test against measurement. So it makes Cu₂O unstable against CuO and Cu, though the real one is stable.", "Without a U, the gap in r²SCAN+rVV10 of a compound with moments on an open d shell can be several times too narrow.", "r²SCAN+rVV10 can choose the wrong magnetic order, or give one to a crystal that really has none."], "caution": "The crystal's structure or ground state is in some doubt; see the notes after the results.", "structure": {"cell": {"a": 3.635, "b": 13.387, "c": 11.563, "beta": 91.68}, "sites": [["Cu", "2a", 0, 0, 0], ["H", "4e", 0.0052, 0.209, 0.6664], ["H", "4e", 0.2313, 0.1618, 0.8488], ["H", "4e", 0.2972, 0.5738, 0.0211], ["H", "4e", 0.4054, 0.0396, 0.6714], ["H", "4e", 0.4594, 0.7434, 0.0109], ["C", "4e", 0.1405, 0.1399, 0.1623], ["C", "4e", 0.1422, 0.2331, 0.2176], ["C", "4e", 0.2752, 0.2393, 0.8263], ["C", "4e", 0.3084, 0.0478, 0.2072], ["C", "4e", 0.4481, 0.6037, 0.0959], ["C", "4e", 0.4559, 0.2037, 0.411], ["C", "4e", 0.5101, 0.5358, 0.1851], ["O", "4e", 0.0215, 0.6316, 0.4381], ["O", "4e", 0.2814, 0.5282, 0.6384]], "relaxed_in": "r²SCAN+rVV10", "starting_structure": "a measured one from the Crystallography Open Database"}, "values": {"mean_charges_e": {"Cu": 1.2, "H": 0.07, "C": 0.2, "O": -1.17}, "charges_of_unlike_sites_e": {"H1": 0.05, "H2": 0.1, "H3": 0.04, "H4": 0.05, "H5": 0.09, "C1": 0.75, "C2": -0.03, "C3": 0.0, "C4": 0.74, "C5": -0.03, "C6": 0.0, "C7": -0.04}, "mean_basin_volumes_Å3": {"Cu": 11.7, "H": 6.9, "C": 10.0, "O": 14.9}}, "ground_state": {"method": "r²SCAN+rVV10", "program": "our DFT code", "energy_above_hull_meV_per_atom": 277, "magnetic_order": "ferromagnetic", "kind_of_order_is_decided_in_this_method": false}, "notes_on_the_results": {"notes": ["The remaining notes are on the crystal's structure and ground state.", "Its volume ends 5% smaller than in the measured structure from which it began. The calculation leaves out thermal and zero-point expansion.", "The magnetic order is undecided, since the lowest states are too close to rank with confidence."]}, "run_times": {"this_property": ["Our DFT code, r²SCAN+rVV10 single point with Bader charges (58 atoms, 80 k-points, spin-polarised): 1.8 min on 16 vCPUs (AMD EPYC)."]}}